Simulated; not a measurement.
{"formula": "La2CoAuC", "space_group": "P4/mmm", "property": "magnetic ground state among collinear orders", "method": {"name": "r²SCAN", "program": "dft", "known_error": "On metals of V to Ni other than oxides and halides in our tests, it told rightly whether a magnet has a net moment or is an antiferromagnet in 82 of 96, made strong magnets' net moments 14% too large on average, and gave moments to 13 of 22 that have no magnetic order. Its competing phases and elements may have used one too. Put on one zero, their energies agreed within 0.13 meV per atom in nine of ten, but about one magnetic run in fifty ended in another state."}, "notes": ["The moments are spins alone, and a site's is that within a sphere whose radius is about 0.4 of its atom's shortest bond.", "r²SCAN puts the magnetic metals Cr, Fe and Co too low in energy beside many of their compounds, so one that has been made can seem unstable, most of all where that element is among its competing phases.", "Plain r²SCAN's moments in the antiferromagnetic metals that we tested were about right where the measured ones are large, but 1 to 2 μB too high where those are about 2 μB or less. Plain r²SCAN also gives moments, small or large, to many metals that have no magnetic order."], "caution": "Some of these results are doubtful; see the notes after them.", "values": {"magnetic_order": "antiferromagnetic", "kind_of_order_is_decided_in_this_method": true, "net_moment_μB_per_formula_unit": 0.0, "site_moments_μB": {"Co": [1.15, -1.15]}, "with_spin_orbit": {"sizes_of_spin_moments_μB": {"Co": 1.15}}, "without_it_on_the_same_k_points": {"sizes_of_spin_moments_μB": {"Co": 1.12}}, "list_of_orders": [{"order": "the ground state's order (spins opposed in all of the Co–Co pairs at 3.63 Å and none at 5.37 Å)", "energy_meV_per_magnetic_atom": -51}, {"order": "spins opposed in all of the Co–Co pairs at 3.63 Å and 1/4 at 5.37 Å", "energy_meV_per_magnetic_atom": -46}, {"order": "spins opposed in all of the Co–Co pairs at 3.63 Å and half at 5.37 Å", "energy_meV_per_magnetic_atom": -40}, {"order": "spins opposed in all of the Co–Co pairs at 3.63 Å and all at 5.37 Å", "energy_meV_per_magnetic_atom": -34}, {"order": "no moments", "energy_meV_per_magnetic_atom": 0}]}, "structure": {"cell": {"a": 5.383, "c": 3.655}, "sites": [["La", "2e", 0, 0.5, 0.5], ["Co", "1a", 0, 0, 0], ["Au", "1c", 0.5, 0.5, 0], ["C", "1b", 0, 0, 0.5]], "relaxed_in": "r²SCAN", "starting_structure": "a calculated one from the Alexandria database"}, "ground_state": {"method": "r²SCAN", "program": "dft", "energy_above_hull_meV_per_atom": 21}, "notes_on_the_results": {"notes": ["The values with spin–orbit coupling rest on a further run, with no atom moved and the spins started along c. All the others leave it out. A first run with the coupling lost most or all of the spin moments, or their order, so the values with it are from a repeat, which started from larger moments and ended lower in energy.", "By their coarse meshes of k-points, the list's energies can be several meV off.", "Spins are opposed in all of the Co–Co pairs at 3.66 Å. The spins form alternating (001) layers, 3.7 Å apart.", "This is the lowest state found from nine collinear starts. The list's distances and energies, per Co, are from rougher runs with fewer k-points, on the structure relaxed from parallel spins. With the two compared states relaxed and with the full k-points, this state lies 64 meV per Co below the state without moments."]}}